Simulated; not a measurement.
{"formula": "Ba2BN2F", "space_group": "Pnma", "property": "point defect", "of": {"defect": "C on N's site", "site": ["N", "4c", 0.3111, 0.25, 0.7397]}, "method": {"name": "HSE06 supercell at one k-point, with the atoms held where r²SCAN left them after a search in PBEsol, and corrected for its size", "program": "VASP 6.6.1, with our DFT code for the band gap and the permittivities, and pydefect 0.10.1 for the correction", "known_error": "Only two deep acceptors' levels were checked, which were 0.06 and 0.13 eV deeper than measured; it binds localised holes less deeply than our study in r²SCAN, by up to 2 eV in the widest gaps."}, "notes": ["Charges from +1 to −1 were calculated, in a supercell of 72 atoms whose images lie 10.5 Å apart. There, at one mean-value k-point, away from Γ, VASP relaxed eleven defect structures with PBEsol, and then, with r²SCAN, the best at each charge that the defect held. A relaxation stops, often at its first step in the second functional, once it is predicted to gain under 4 meV more in the first or 8 meV in the second, and that gain is counted. One that runs out of steps may have up to 50 meV left. The size correction (after Kumagai and Oba) uses a static permittivity of 12.8 to 13.0 by axis. Of two sites it is on the one that is lowest at a charge of −1, by 0.10 eV in PBEsol. Its other charges were started only there, and on another site its levels may differ.", "Each charge's spin was chosen at a k-point that splits degenerate levels, and in PBEsol unless another came close there, so a higher one may be the true one. Only the nearest neighbours are listed, so longer bonds may be left out.", "The remaining notes are on the crystal's structure and ground state.", "The gap in r²SCAN is typically 20 to 30% too narrow, by our tests."], "caution": "Some of these results are doubtful; see the notes after them.", "values": {"host_band_gap_eV": 3.69, "stable_charges": [1, 0, -1], "transition_levels": [{"charges": "+1/0", "above_valence_band_eV": 0.74, "below_conduction_band_eV": 2.95}, {"charges": "0/-1", "above_valence_band_eV": 1.53, "below_conduction_band_eV": 2.16}]}, "structure": {"cell": {"a": 10.607, "b": 4.192, "c": 10.536}, "sites": [["Ba", "4c", 0.0287, 0.25, 0.1654], ["Ba", "4c", 0.1777, 0.25, 0.5144], ["B", "4c", 0.2226, 0.25, 0.8299], ["N", "4c", 0.1422, 0.25, 0.9293], ["N", "4c", 0.3111, 0.25, 0.7397], ["F", "4c", 0.4495, 0.25, 0.0949]], "relaxed_in": "r²SCAN", "starting_structure": "a guess, made by putting other elements into another crystal's structure, and relaxing or resizing it with learned potentials"}, "ground_state": {"method": "r²SCAN", "program": "our DFT code", "energy_above_hull_meV_per_atom": 0, "magnetic_order": "none"}, "notes_on_the_results": {"notes": ["VASP then ran HSE06 on four of the defect's structures and on the perfect cell, with the atoms held. Those are the states that were stable in r²SCAN or might become so, and the hybrid hasn't tested any other charge. The valence-band top is the perfect cell's highest level, moved by r²SCAN's step from its k-point to the true top, and the gap of 3.7 eV is HSE06's by our DFT code.", "As the Fermi level rises through the gap, the defect's charge goes from +1 to 0, then −1. (+1/0) lies 0.74 eV above the valence-band top and 2.95 eV below the conduction-band bottom. (0/−1) lies 1.53 eV above the valence-band top and 2.16 eV below the conduction-band bottom.", "Counting from the valence-band top, the study from r²SCAN's energies, in the same gap, has (+1/0) unsettled at 0.64 eV; (0/−1) at 1.67 eV. That study's energy at a charge of 0 isn't plain r²SCAN's, whose self-interaction tends to spread a carrier. The trapped hole's energy is taken from its orbital, as calculated in the same structure without that carrier.", "At a charge of −1, it has 1 B at 1.42 Å, where N had 1 B at 1.34 Å. At a charge of 0, with one unpaired electron and 84% of the atoms' spin on one C and one N, it has 1 B at 1.44 Å, where N had 1 B at 1.34 Å. At a charge of +1, with two unpaired electrons and 84% of the atoms' spin on one C and one N, it has 1 B at 1.46 Å, where N had 1 B at 1.34 Å.", "At a charge of +1, HSE06 leaves a force of 0.8 eV/Å, net of any in the perfect cell, on an atom, so that state might gain up to some tenths of an eV by relaxing. With self-interaction taken out, the study in r²SCAN traps a hole 1.67 eV from the valence-band top, at a charge of 0. Methods can differ by half an eV or more on such a carrier, even on one structure.", "HSE06 often makes so wide a gap too narrow, by a few tenths of an eV or, in the widest, by over 2 eV, so levels may lie further from one edge or both than is given, and one just inside the true gap may be missed."]}, "run_times": {"this_property": ["Our DFT code, r²SCAN single point (24 atoms, 24 k-points): 17 s on 4 vCPUs (AMD EPYC).", "Our DFT code, HSE06 single point with band energies (24 atoms, 32 k-points, bands at 1 k-point): 1.7 min on 32 vCPUs (AMD EPYC).", "Our DFT code, r²SCAN single point with band energies (24 atoms, 63 k-points, bands at 4 k-points): 26 s on 4 vCPUs (AMD EPYC).", "Our DFT code, r²SCAN DFPT Γ-point phonons, permittivity and Born charges with their ground state (24 atoms, 32 k-points, further k-points of its own for the field's response): 66 s on 16 vCPUs (AMD EPYC).", "pydefect, finite-size charge corrections, 17 runs: 2 to 4 s each on 4 vCPUs (AMD EPYC), summing to 44 s.", "Its runs, timed or not, include those on the perfect crystal, and the semilocal search for the defect's structures."]}}